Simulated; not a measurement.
{"formula": "NiCl2", "space_group": "R-3m", "property": "barrier to an ion's migration", "of": {"ion": "Ni", "charge": 2, "mechanism": "interstitial", "path": "the easiest"}, "method": {"name": "r²SCAN+U+rVV10 (U = 2.4 eV on Ni) in a supercell, on paths from nudged elastic bands in the learned potential PET-OMat", "program": "The DFT code, with UPET 0.3.1 and ASE 3.30 for the paths", "known_error": "For insulators' own interstitials we have compared only four barriers with measurements, and plain r²SCAN was 0.2 to 0.4 eV too low for F in three fluorites, and 0.06 for Ag in AgBr; the highest of those barriers is about 1.0 eV; none of those tests was on a magnet."}, "notes": ["The barrier is the least energy, above the lowest form of one isolated interstitial, at which the hops that were found join into an endless path. The energy to make the interstitial, its binding to other defects, and zero-point motion are left out.", "The potential's own figures and the hops' lengths come from structures that the learned potential PET-OMat relaxed and DFT didn't. The potential was trained on PBE, and has no notion of charge.", "The search follows a limited number of forms and hops, and can miss a lower path.", "Fixed settings of the search for hops, unless a run says otherwise: BFGS relaxes the defect's forms to 0.015 eV/Å or for 150 steps, whichever comes first. Each hop is first relaxed halfway along, in up to 5 of the roomiest ways past the atoms in between. Only hops that may bear on a barrier, and a few more, get a band, by one of those ways. Another way gets one only if its middle lies below that band's top, so a lower way can be missed. A band starts with 5 to 9 images between its ends, and has springs of 1 eV/Å² and the improved tangent. FIRE moves it to 0.3 eV/Å or for 25 steps, and then, with its top image climbing and looser limits for the others, to 0.04 eV/Å or for 80 steps. A band that passes a resting place is split there. A top image that hasn't settled is then moved on its own, by BFGS. A hop is given up if its ends relax to other places, if over 0.12 eV/Å is left on its top image, or if an atom jumps over 2.2 Å between images. In a larger cell BFGS relaxes each form and saddle to 0.01 eV/Å or for 110 steps, with a saddle kept from moving along its unstable mode, or along its band if none is found. It counts as lost there if its fastest atom's distance to one of its 4 nearest neighbours changes by over 0.3 Å. Any band still running 120 minutes into the search is stopped, and so is any relaxation at 180 minutes.", "Fixed settings of the denser bands in PET-OMat: up to 12 hops that still have no saddle, and may decide the easiest path or the barrier that was asked for, get such bands from two starts, and keep the lower. Those have 7 to 35 images between their ends, whatever number the run has set, and springs of 5 eV/Å². FIRE moves them whole for up to 250 steps, and only then do their top images climb, by BFGS. They are given up 220 minutes into the search, and in this potential the search's other two limits on time are 180 minutes longer than usual.", "Fixed settings of DFT's correction of a hop: it takes up to 10 quasi-Newton steps, which start from the potential's force constants and move no atom over 0.2 Å. They end once the next is predicted to change the energy by under 0.02 eV, or 0.06 after the last that is allowed, and that change is added. A saddle whose first forces reach 0.15 eV/Å (rms) is also tested by a step off it, if any step is left.", "The remaining notes are on the crystal's structure and ground state.", "In our tests on five chlorides and bromides, the gap in r²SCAN with a U was up to 1.5 eV too narrow.", "r²SCAN+U+rVV10 can choose the wrong magnetic order, or give one to a crystal that really has none."], "caution": "Some of these results are doubtful; see the notes after them.", "values": {"barrier_eV": 1.39, "path_crosses_the_crystal": "in the ab plane", "hops_calculated_in_DFT": [{"between": "form A and form B", "length_Å": 2.03, "saddle_above_the_lowest_form_eV": 1.39}], "energy_above_the_lowest_form_eV": {"form A": 0.0, "form B": 1.12, "form C": 1.19}, "neighbours_of_the_moving_ion": {"at_the_limiting_saddle": "3 Cl at 2.20 to 2.26 Å, 2 more Cl at 2.96 to 3.01 Å and 1 Ni at 3.02 Å", "nearest_other_atom_there": "Cl at 3.29 Å", "nearest_Cl_there_had_they_not_moved": "1.99 to 2.31 Å"}, "by_the_learned_potential_alone": {"barrier_without_size_correction_eV": 0.52, "energies_along_the_limiting_hop_without_size_correction_eV": [0.0, 0.12, 0.39, 0.52, 0.45, 0.3, 0.22], "limiting_hop_bows_by_Å": 0.0}}, "structure": {"cell": {"a": 3.467, "c": 17.229}, "sites": [["Ni", "3a", 0, 0, 0], ["Cl", "6c", 0, 0, 0.2562]], "relaxed_in": "r²SCAN+U+rVV10 (U = 2.4 eV on Ni)", "starting_structure": "a measured one from the Crystallography Open Database"}, "ground_state": {"method": "r²SCAN+U+rVV10", "program": "dft", "energy_above_hull_meV_per_atom": 0, "magnetic_order": "antiferromagnetic"}, "notes_on_the_results": {"notes": ["The supercell has 96 atoms and repeats every 13.9 Å, with the crystal's lattice held. The interstitial is made by adding Ni²⁺, against a uniform background charge, so no polaron goes with it.", "As the potential relaxes it in this supercell, without DFT, the interstitial can rest in several forms. Form A is at (0.33, 0.67, 0.17), with 6 Cl at 2.43 Å and 6 Ni at 3.53 Å. Form B, which is 0.21 eV higher, is at (0.00, 0.00, 0.13), with 4 Cl at 2.21 to 2.28 Å and 1 Ni at 2.53 Å. Form C, which is 0.43 eV higher, is a pair of Ni atoms 2.57 Å apart, in place of one on a site of Ni.", "The path that was followed crosses the crystal in the ab plane. With other hops, which only the potential followed here and puts no higher than the limiting one, a path crosses the crystal in all three directions.", "The barrier isn't corrected for the strain between the defect and its periodic copies, which is often worth 0.1 eV. The potential's correction, from a cell of 288 atoms (14.0 Å), wasn't applied, since the potential misses r²SCAN+U+rVV10's energy for a form or saddle here by over 0.2 eV. The potential's own barrier is about the same in both cells, at 0.52 and 0.53 eV.", "The supercell's net moment is 2.0 μB with the interstitial at rest, and 2.0 at the saddle, where the moving Ni has 1.7. Each was started from one pattern of spins, and other states of the spins or orbitals, which weren't searched, could shift the barrier. Hops that differ only in the spins of their two sites count as one, so another of them may be lower.", "On the potential's interstitial and saddle, r²SCAN+U+rVV10 found forces of 0.21 eV/Å (rms). Relaxing them in r²SCAN+U+rVV10 moved atoms by up to 0.19 Å. That took 1 step for the interstitial and 3 steps for the saddle.", "Of 4 candidate hops, the potential has a finished band for 3. The search dropped 1 of the 4 beforehand, for lying over about 5 eV halfway or for sliding to another resting place. With no correction for the cell's size, it has the limiting hop's top at 0.52 eV. The lowest hop that this calculation left to the potential is one from form B to form C, in which 2 atoms move together, by 1.27 and 0.96 Å, with its top at 0.45 eV.", "No barrier is given for all three directions, since DFT moves the atoms at the two ends of one hop by over a third of its length in all, so one end may have slid into the other.", "For such a defect a potential can be much farther from DFT than for a simple ion in a salt. To the potential this lattice is squeezed, with a mean pressure of 1.2 GPa, which can shift its own values. PET-OMat takes no spins as input, and learned mostly from parallel ones.", "In the supercell the potential has 0.52 eV for the saddle that limits its own easiest path, and on the same structures, with no atom moved, a second potential, MACE-MPA-0, has 0.42 eV."]}, "run_times": {"this_property": ["The learned potential PET-OMat, relaxations and nudged elastic bands for an interstitial's hops, then single points of the smaller cell in MACE-MPA-0 (97 atoms, at least 3 paths, minima and saddles relaxed again with 289 atoms): 3.0 min on 16 vCPUs (AMD EPYC).", "The learned potential PET-OMat, finite-difference Hessian to precondition DFT's steps, 4 runs (97 atoms): 67 to 74 s each on 4 vCPUs (AMD EPYC), summing to 4.6 min.", "r²SCAN+U+rVV10 single point, 22 runs (97 atoms, 1 k-point, spin-polarised, charged cell): 42 s to 3.9 min each on 16 vCPUs, summing to 27 min.", "Together these used 8.4 vCPU-hours."]}}